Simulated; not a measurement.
{"formula": "SrGd2F8", "space_group": "C2/m", "property": "magnetic ground state among collinear orders", "method": {"name": "r²SCAN", "program": "dft", "known_error": "On compounds whose moments are Gd's in our tests, it told rightly whether a magnet has a net moment or is an antiferromagnet in 74 of 88, and gave a net moment to 14 of the 68 antiferromagnets. Its competing phases and elements may have used any of our builds. Put on one zero, their energies agreed within 0.13 meV per atom in nine of ten, but about one magnetic run in fifty ended in another state."}, "notes": ["The moments are spins alone, and a site's is that within a sphere whose radius is about 0.4 of its atom's shortest bond.", "The gap of a halide in r²SCAN is typically 25 to 35% too narrow, by our tests."], "caution": "Some of these results are doubtful; see the notes after them.", "structure": {"cell": {"a": 6.989, "b": 10.38, "c": 4.256, "beta": 102.39}, "sites": [["Sr", "2a", 0, 0, 0], ["Gd", "4h", 0, 0.3217, 0.5], ["F", "4g", 0, 0.2433, 0], ["F", "4i", 0.3752, 0, 0.201], ["F", "8j", 0.1885, 0.1343, 0.5729]], "relaxed_in": "r²SCAN", "starting_structure": "a calculated one, made by putting other elements into a structure from the Materials Project or the Crystallography Open Database and relaxing it with the learned potential PET-OMat"}, "values": {"magnetic_order": "antiferromagnetic", "kind_of_order_is_decided_in_this_method": false, "net_moment_μB_per_formula_unit": 0.0, "site_moments_μB": {"Gd": [6.87, -6.87]}, "list_of_orders": [{"order": "spins opposed in all of the Gd–Gd pairs at 3.70 Å, all at 3.80 Å and all at 4.26 Å", "energy_meV_per_magnetic_atom": -0.4}, {"order": "the ground state's order (spins opposed in all of the Gd–Gd pairs at 3.70 Å, all at 3.80 Å and none at 4.26 Å)", "energy_meV_per_magnetic_atom": -0.4}, {"order": "spins opposed in all of the Gd–Gd pairs at 3.70 Å, half at 3.80 Å and all at 4.26 Å", "energy_meV_per_magnetic_atom": -0.4}, {"order": "spins opposed in all of the Gd–Gd pairs at 3.70 Å, half at 3.80 Å and none at 4.26 Å", "energy_meV_per_magnetic_atom": -0.3}, {"order": "parallel spins", "energy_meV_per_magnetic_atom": 0}]}, "ground_state": {"method": "r²SCAN", "program": "dft", "energy_above_hull_meV_per_atom": 26}, "notes_on_the_results": {"notes": ["By their coarse meshes of k-points, the list's energies can be several meV off.", "The lowest orders that were compared lie within 1 meV per magnetic atom of each other, so in this method the crystal would order only below about 10 K, if at all, unless other pairs of spins couple more strongly.", "The magnetic order is undecided, since the lowest states are too close to rank with confidence. One of them has a net moment of 14.0 μB per formula unit, and the values are for another. Spins are opposed in all of the Gd–Gd pairs at 3.70 Å and in all at 3.80 Å. The spins form alternating (110) layers, 2.0 to 3.7 Å apart.", "This is the lowest state found from 12 collinear starts. The list's distances and energies, per Gd, are from rougher runs with fewer k-points, on the structure relaxed from parallel spins. With the full k-points, and relaxed only where that promised a gain, this state lies 0.4 meV per Gd below parallel spins. Relaxing this order promised next to no gain, so its structure is the one to which the parallel start relaxed. The gap depends on the order: in r²SCAN and on the same k-points, another state, with a net moment of 14.0 μB per formula unit, has a gap that is 0.11 eV narrower. In the rougher runs, an opposed order at −0.3 meV per Gd has a gap in r²SCAN that is 0.16 eV wider than parallel spins'. The list leaves out further states, from −0.3 up."]}}